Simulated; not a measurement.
{"formula": "Ga4SnSb2Se", "space_group": "I-42m", "property": "point defect", "of": {"defect": "Sb vacancy"}, "method": {"name": "r²SCAN+rVV10 supercell at one k-point, searched from several starting structures in PBEsol, corrected for its size, and set against HSE06's band edges", "program": "VASP 6.6.1, with our DFT code for the band edges and the permittivity, and pydefect 0.10.1 for the correction", "known_error": "Seven anion vacancies' levels were 0.6 eV from measured ones on average; formation energies were 0.5 eV off for Schottky and Frenkel pairs, nearly all in halides, and a like calculation of neutral oxygen vacancies was 0.8 eV off."}, "notes": ["The remaining notes are on the crystal's structure and ground state.", "The ground state's two gaps alone don't show whether spin–orbit coupling has inverted the bands.", "With spin–orbit coupling a gap in r²SCAN+rVV10 is usually too narrow, unless the bands are inverted, so it needn't be nearer the real one than the gap without."], "caution": "Some of these results are doubtful; see the notes after them.", "values": {"host_band_gap_eV": 0.67, "stable_charges": [0, -1, -2, -3], "transition_levels": [{"charges": "0/-1", "above_valence_band_eV": 0.02, "below_conduction_band_eV": 0.65, "kind": "shallow acceptor"}, {"charges": "-1/-2", "above_valence_band_eV": 0.61, "below_conduction_band_eV": 0.06}, {"charges": "-2/-3", "above_valence_band_eV": 0.66, "below_conduction_band_eV": 0.01}], "formation_energy_with_fermi_level_at_valence_band_top_eV": {"+1": 2.27, "0": 2.23, "-1": 2.25, "-2": 2.86, "-3": 3.52}, "formation_energy_with_fermi_level_in_mid_gap_eV": 1.92, "growth_for_these_energies": {"favours_the_defect": "most", "chemical_potentials_from_elements_at_0_K_eV": {"Sb": -0.41}, "in_equilibrium_with": ["the phases into which the crystal would decompose, in its place", "elemental Ga", "solid GaSb from the Materials Project"]}, "unpaired_electrons": {"-1": 0, "-2": 1, "-3": 0}}, "structure": {"cell": {"a": 6.032, "c": 12.081}, "sites": [["Ga", "8i", 0.2473, 0.2473, 0.3778], ["Sn", "2a", 0, 0, 0], ["Sb", "4d", 0, 0.5, 0.25], ["Se", "2b", 0, 0, 0.5]], "relaxed_in": "r²SCAN+rVV10", "starting_structure": "a calculated one from the Alexandria database"}, "ground_state": {"method": "r²SCAN+rVV10", "program": "our DFT code", "energy_above_hull_meV_per_atom": 47, "magnetic_order": "none"}, "notes_on_the_results": {"notes": ["Charges from +3 to −3 were calculated, in a supercell of 48 atoms whose images lie 11.3 Å apart. There, at one mean-value k-point, away from Γ, VASP relaxed 20 defect structures with PBEsol, and then, with r²SCAN+rVV10, the best at each charge that the defect held. A relaxation stops, often at its first step in the second functional, once it is predicted to gain under 4 meV more in the first or 8 meV in the second, and that gain is counted. One that runs out of steps may have up to 50 meV left. The size correction (after Kumagai and Oba) uses a static permittivity of 16.0 to 17.5 by axis, from our DFT code's perturbation theory with r²SCAN. That functional gives this crystal a direct gap of only 0.35 eV, so the permittivity is a rough one, from a coarse k-mesh that avoids the points of high symmetry.", "Aligned by the mean electrostatic potential, HSE06's valence-band top lies 0.12 eV below r²SCAN+rVV10's, and its conduction-band bottom 0.22 eV above r²SCAN+rVV10's, whose gap is 0.34 eV with the supercell's settings. These values leave out spin–orbit coupling, which narrows the ground state's gap by 0.12 eV. Unless it is said below, a deep level stays put while those edges move, so its depth changes by that edge's shift.", "The level (0/−1) is shallow: no deeper state of its hole was found by a search that began in PBEsol, and a hydrogen-like model with a calculated band mass of 0.38 free-electron masses binds it by roughly 0.019 eV. No positive state was found to be stable in the gap (though the crossing (+1/−1) lies only 0.01 eV inside the valence band).", "At a charge of −1, one Ga atom nearby moves 1.4 Å, and then has 1 Ga at 2.59 Å, 1 Sn at 2.66 Å and 1 Sb at 2.73 Å, while one other Ga atom moves 1.4 Å. At a charge of −2, with one unpaired electron and 47% of the atoms' spin on four Ga, one Ga atom nearby moves 1.4 Å towards the site, and then has 2 Ga at 2.59 to 2.83 Å, 1 Sn at 2.71 Å and 1 Sb at 2.86 Å, while one other Ga atom moves 1.4 Å towards the site. At a charge of −3, one Ga atom nearby moves 1.4 Å towards the site, and then has 2 Ga at 2.56 to 2.62 Å, 1 Sn at 2.68 Å and 1 Sb at 3.00 Å, while one other Ga atom moves 1.4 Å towards the site.", "At a charge of +1 it or the atoms near it can rearrange, but the best such structure that was found misses being stable by 0.04 eV where it comes nearest: its 4 nearest Ga (at first 2.63 Å away) move by up to 0.5 Å outwards and 0.6 Å inwards.", "These energies put the crystal 47 meV per atom above its competing phases of other formulas, so it is taken as level with them, which narrows the chemical potentials' range or fixes them.", "That near the conduction-band bottom, and at so high a charge, (−1/−2) and (−2/−3) may not lie in the gap at all, given the error of the correction for the cell's size.", "With the Fermi level at the valence-band top, the formation energy is 2.82 eV at a charge of +3 and 2.72 eV at +2. By these runs those charges are never stable, and in a larger cell the defect may not keep them.", "The size correction reaches 1.6 eV, so the energy at a charge of −3 is less sure. The level (−1/−2) lies inside r²SCAN's own conduction band, and would leave the gap if it moved with that edge to HSE06's. The level (−2/−3) lies inside r²SCAN's own conduction band, and would leave the gap if it moved with that edge to HSE06's. The charge −2 is stable by only 0.03 eV, which is within this method's error, so it may not be stable at all. Only the nearest neighbours are listed, so longer bonds may be left out.", "The remaining notes are on the crystal's structure and ground state.", "In r²SCAN+rVV10, a gap as narrow as this crystal's is often half the real one, or less."]}, "run_times": {"this_property": ["Our DFT code, r²SCAN single point, 2 runs (8 atoms): 7 s (75 k-points) and 12 s (200 k-points) on 4 vCPUs (AMD EPYC).", "Our DFT code, r²SCAN single point with band energies, 4 runs (8 atoms, 5×5×5 k-mesh): from 6 s (bands at 4 k-points) to 19 s (bands at 70 k-points) on 4 vCPUs, summing to 44 s.", "Our DFT code, HSE06 single point with band energies (8 atoms, 75 k-points, bands at 2 k-points): 41 s on 16 vCPUs (AMD EPYC).", "Our DFT code, r²SCAN DFPT permittivity and Born charges with their ground state (8 atoms, 75 k-points): 9.6 min on 4 vCPUs (AMD EPYC 9R45).", "Our DFT code, r²SCAN DFPT Γ-point phonons with their ground state (8 atoms, 75 k-points): 12 min on 16 vCPUs (AMD EPYC).", "pydefect, finite-size charge corrections, 23 runs: 2 to 3 s each on 4 vCPUs, summing to 47 s.", "Its runs, timed or not, include those on the perfect crystal, and any on an element, but not those behind its hull of competing phases."]}}